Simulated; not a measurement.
{"formula": "YZr2", "space_group": "Cmcm", "property": "electric field gradients and quadrupole couplings", "method": {"name": "r²SCAN", "program": "dft", "known_error": "In our tests on 74 crystals, 83 quadrupole couplings of various elements lay typically 10% from the measured ones, and within 25% four times in five, though small ones can be far off."}, "notes": ["The gradients are for atoms at rest. Vzz is the tensor's principal value of largest size. A coupling is the size of eQVzz/h, for the isotope's tabulated quadrupole moment Q (Stone, IAEA, INDC(NDS)-0833, 2021). A site's number counts its element's sites in the structure's order."], "caution": "Some of these results are doubtful; see the notes after them.", "values": {"sites": {"Y": {"Vzz_1e21_V_per_m2": -8.66, "asymmetry": 0.73}, "Zr1": {"Vzz_1e21_V_per_m2": -2.46, "asymmetry": 0.96, "Vzz_axis": "along a (towards a neighbouring Zr)", "isotope": "91Zr", "quadrupole_coupling_size_MHz": 10.5, "highest_NQR_line_MHz": 2.79}, "Zr2": {"Vzz_1e21_V_per_m2": -5.08, "asymmetry": 0.66, "Vzz_axis": "along a (towards a neighbouring Zr)", "isotope": "91Zr", "quadrupole_coupling_size_MHz": 21.6, "highest_NQR_line_MHz": 6.05}}}, "structure": {"cell": {"a": 3.349, "b": 17.73, "c": 5.276}, "sites": [["Y", "4c", 0, 0.2156, 0.25], ["Zr", "4c", 0, 0.5508, 0.25], ["Zr", "4c", 0, 0.8973, 0.25]], "relaxed_in": "r²SCAN", "starting_structure": "a calculated one from the Alexandria database"}, "ground_state": {"method": "r²SCAN", "program": "dft", "energy_above_hull_meV_per_atom": 93, "magnetic_order": "none"}, "notes_on_the_results": {"notes": ["At Y, a coarser mesh of k-points may change the gradient by up to a quarter, or by 0.04 × 10²¹ V/m² where it is small.", "Where the asymmetry is near 1, Vzz's sign and axis say little.", "The remaining notes are on the crystal's structure and ground state.", "Another structure of this formula, one from OQMD in space group Cmcm too but with its atoms arranged differently, lies 20 meV per atom below the crystal."]}, "run_times": {"this_property": ["r²SCAN single point with electric field gradients, 2 runs (6 atoms): 8 s (1,260 k-points) and 13 s (2,500 k-points) on 16 vCPUs (Intel Xeon)."]}}